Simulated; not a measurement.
{"formula": "Hf2CoRhSb2", "space_group": "Pm", "property": "orbital make-up of the electronic states", "method": {"name": "r²SCAN, with Löwdin's projections of the states", "program": "our DFT code", "known_error": "In our tests on 61 crystals, our DFT code and VASP agreed within 0.05 eV on a centre and 1 point on a share nine times in ten, but another choice of orbitals often changes a share by 10 to 60% of itself, and typically moves a centre by 0.1 eV, or by 0.3 for an early metal's d and 0.7 for a metal's p."}, "notes": ["Our DFT code projects the states on free atoms' orbitals, made orthogonal by Löwdin's method, and our own script averages over energy, so counts and shares are approximate.", "A shell's centre is the mean energy of the middle 80% of its filled states, over all its element's atoms, and its marks are the means around their 10% and 90% points. Its count includes its share of the bonds, so a formally empty shell has one too.", "Energies are from the valence-band top, and states are counted down to −12 eV, or −17 for Hf 5d, Sb 5s and Sb 5p. A shell may have gaps between its marks, so its centre is a mean and needn't be a level. Weight in a distant band can pull a mark far out, and the centre too.", "The shares of the highest filled and the lowest empty state are means over any states that are degenerate with them. Those within 0.3 eV can differ, since a flatter band nearby can outweigh that state.", "The rest of the states lies in shells that aren't named, such as most elements' outer s, or in no orbital, as between the atoms. Most metals' empty p shells aren't projected on, so their neighbours' counts and shares take in part of that weight.", "These states are calculated without spin–orbit coupling, which would split Hf 5d and Sb 5p.", "The remaining notes are on the crystal's structure and ground state.", "r²SCAN puts the magnetic metals Cr, Fe and Co too low in energy beside many of their compounds, so one that has been made can seem unstable, most of all where that element is among its competing phases."], "caution": "The crystal's structure or ground state is in some doubt; see the notes after the results.", "structure": {"cell": {"a": 7.542, "b": 4.346, "c": 14.427, "beta": 99.87}, "sites": [["Hf", "1a", 0, 0, 0], ["Hf", "1a", 0.2437, 0, 0.7507], ["Hf", "1a", 0.4927, 0, 0.5021], ["Hf", "1a", 0.7469, 0, 0.2442], ["Hf", "1b", 0.0043, 0.5, 0.5034], ["Hf", "1b", 0.2463, 0.5, 0.2444], ["Hf", "1b", 0.5009, 0.5, 0.0029], ["Hf", "1b", 0.7574, 0.5, 0.7548], ["Co", "1a", 0.186, 0, 0.565], ["Co", "1a", 0.6872, 0, 0.062], ["Co", "1a", 0.9397, 0, 0.8154], ["Co", "1b", 0.1864, 0.5, 0.0612], ["Rh", "1a", 0.4334, 0, 0.3096], ["Rh", "1b", 0.4369, 0.5, 0.8145], ["Rh", "1b", 0.6868, 0.5, 0.5657], ["Rh", "1b", 0.9363, 0.5, 0.3101], ["Sb", "1a", 0.1237, 0, 0.3797], ["Sb", "1a", 0.3715, 0, 0.1191], ["Sb", "1a", 0.633, 0, 0.8787], ["Sb", "1a", 0.8815, 0, 0.6297], ["Sb", "1b", 0.1202, 0.5, 0.8782], ["Sb", "1b", 0.3669, 0.5, 0.6253], ["Sb", "1b", 0.6241, 0.5, 0.3756], ["Sb", "1b", 0.8733, 0.5, 0.1193]], "relaxed_in": "r²SCAN", "starting_structure": "a calculated one from the Open Quantum Materials Database"}, "values": {"filled_shells": {"Hf 5d": {"electrons_per_atom": 3.0, "centre_eV": -2.4, "lower_mark_eV": -6.6, "upper_mark_eV": -0.6}, "Co 3d": {"electrons_per_atom": 8.1, "centre_eV": -1.49, "lower_mark_eV": -3.0, "upper_mark_eV": -0.7}, "Rh 4d": {"electrons_per_atom": 8.4, "centre_eV": -2.95, "lower_mark_eV": -4.6, "upper_mark_eV": -1.5}, "Sb 5s": {"electrons_per_atom": 1.5, "centre_eV": -10.24, "lower_mark_eV": -11.0, "upper_mark_eV": -7.1}, "Sb 5p": {"electrons_per_atom": 3.6, "centre_eV": -3.66, "lower_mark_eV": -5.6, "upper_mark_eV": -1.0}}, "shares_within_0.3_eV_of_the_valence_band_top_percent": {"Hf 5d": 66, "Sb 5p": 14, "Co 3d": 9, "Rh 4d": 6, "the rest": 5}, "shares_within_0.3_eV_of_the_conduction_band_bottom_percent": {"Hf 5d": 38, "Co 3d": 36, "Sb 5p": 11, "Rh 4d": 11, "the rest": 3}, "shares_of_the_highest_filled_state_percent": {"Hf 5d": 75, "Sb 5p": 11, "Co 3d": 4, "Rh 4d": 4, "the rest": 6}, "shares_of_the_lowest_empty_state_percent": {"Co 3d": 42, "Hf 5d": 35, "Rh 4d": 11, "Sb 5p": 10, "the rest": 2}}, "ground_state": {"method": "r²SCAN", "program": "our DFT code", "energy_above_hull_meV_per_atom": 13, "magnetic_order": "none"}, "notes_on_the_results": {"notes": ["The remaining notes are on the crystal's structure and ground state.", "Without spin–orbit coupling, a narrow gap in r²SCAN of a compound of Sb, Te, Hg or Tl can be too wide as well as too narrow."]}, "run_times": {"this_property": ["Our DFT code, r²SCAN single point with density of states (24 atoms, 84 k-points, 416-point k-mesh for the density of states): 5.2 min on 16 vCPUs (AMD EPYC)."]}}